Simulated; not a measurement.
{"material": "amorphous Ta₇₃Ti₁₇Si₁₀ oxide", "nominal_atomic_percent": {"O": 70.28, "Si": 2.97, "Ta": 21.69, "Ti": 5.05}, "how_its_cells_were_made": "The learned potential PET-MAD-S 1.6 cooled 6 melts of about 101 atoms (starting temperature 4000 to 4500 K) at 88 to 99 K/ps, with its pressure corrected to DFT's, to 45% of their starting temperature, and then to 300 K in a few ps. VASP, in r²SCAN+rVV10 without spin, then relaxed each glass's atoms and volume at 0 K. Springs kept the hot anions from pairing. So fast a quench leaves more disorder than a real glass has, and the composition may really crystallise or unmix.", "cell": "Number 1 of 6. One cell's values scatter about the glass's.", "atoms_in_the_cell": {"O": 71, "Si": 3, "Ta": 22, "Ti": 5}, "structure": {"method": "A learned potential's quench, last relaxed in r²SCAN+rVV10 by our DFT code.", "cubic_cell_side_angstrom": 10.897, "positions_angstrom": {"O": [[8.88, 10.41, 1.06], [5.14, 4.89, 9.41], [1.92, 9.65, 8.44], [3.14, 10.64, 6.01], [8.12, 0.92, 6.56], [3.58, 5.24, 7.33], [5.6, 2.81, 0.06], [1.34, 9.05, 10.81], [6.61, 9.32, 2.34], [10.4, 0.15, 7.25], [9.41, 2.1, 4.08], [8.04, 3.07, 1.15], [7.39, 9.46, 6.17], [2.19, 1.36, 7.57], [10.34, 0.16, 9.76], [8.59, 7.95, 2.52], [0.11, 9.4, 2.3], [5.8, 1.79, 5.78], [6.83, 7.54, 4.74], [5.91, 1.1, 2.06], [8.2, 4.38, 5.65], [2.4, 7.17, 8.85], [0.88, 0.76, 1.05], [10.8, 3.51, 0.35], [4.36, 9.8, 3.35], [9.37, 4.98, 3.44], [0.92, 3.63, 4.23], [8.11, 9.95, 8.86], [4.25, 10.0, 9.26], [6.92, 3.2, 3.72], [10.33, 5.07, 6.44], [5.21, 4.91, 5.24], [8.31, 6.79, 8.88], [4.05, 7.75, 5.39], [0.76, 6.19, 10.53], [8.8, 6.93, 6.47], [10.29, 2.47, 6.32], [6.6, 6.02, 7.41], [4.57, 2.44, 8.2], [7.1, 3.53, 7.49], [9.82, 4.9, 8.98], [10.78, 7.39, 8.14], [8.97, 2.42, 9.38], [9.24, 5.73, 0.62], [6.27, 10.03, 0.04], [6.84, 1.16, 9.05], [4.4, 3.44, 2.77], [9.32, 9.91, 4.44], [3.04, 5.12, 3.89], [9.66, 8.37, 10.86], [4.5, 7.16, 9.87], [5.54, 10.8, 7.15], [4.36, 7.22, 2.94], [6.72, 10.82, 4.39], [0.61, 0.13, 4.95], [0.7, 8.8, 6.13], [10.49, 7.41, 4.32], [6.99, 7.41, 0.08], [0.65, 5.72, 2.11], [2.42, 1.26, 3.23], [3.57, 0.7, 0.98], [2.22, 4.23, 9.81], [3.87, 8.99, 0.73], [2.15, 3.04, 1.6], [6.22, 8.29, 8.31], [7.43, 4.64, 9.63], [6.04, 5.02, 1.71], [2.14, 8.57, 3.82], [3.26, 5.51, 0.85], [3.35, 2.64, 5.48], [1.67, 6.26, 5.87]], "Si": [[2.25, 1.38, 1.59], [3.73, 8.42, 3.87], [6.69, 0.26, 5.99]], "Ta": [[10.08, 6.84, 9.8], [4.94, 10.3, 1.56], [8.44, 5.12, 7.6], [3.5, 5.95, 5.59], [2.68, 3.03, 3.82], [6.26, 2.89, 1.9], [10.85, 6.99, 6.27], [9.0, 0.67, 8.54], [3.34, 5.56, 9.17], [1.46, 10.59, 6.97], [6.03, 2.97, 9.14], [2.96, 8.72, 9.88], [4.38, 5.43, 2.31], [6.35, 6.55, 9.48], [9.04, 3.85, 10.67], [0.36, 9.23, 4.1], [7.6, 9.13, 4.02], [10.04, 3.72, 4.88], [1.36, 4.66, 0.67], [6.45, 3.56, 5.48], [10.74, 10.14, 0.49], [6.12, 10.15, 8.98]], "Ti": [[9.81, 6.31, 2.42], [9.81, 0.9, 5.43], [3.83, 1.29, 6.76], [7.13, 7.68, 6.57], [7.89, 8.88, 0.96]]}}, "density": {"method": "The volume that VASP's r²SCAN+rVV10 gave after the learned potential's quench.", "known_error": "It was 4% from the measured density (root mean square) in 45 oxide glasses and dense films.", "g_per_cm3": 6.98}, "thermal_conductivity": {"method": "Calculated by the harmonic theory of Allen and Feldman, in r²SCAN+rVV10 without spin, by our plane-wave PAW DFT code. That relaxed the cell's atoms again at its volume, to 0.003 eV/Å, and found its force constants by perturbation theory, at 500 eV and Γ. They were interpolated to 4×4×4 wavevectors, with the long-ranged forces of the Born charges. A mode's diffusivity sums its couplings to the others by the heat flux, and we gave that sum's delta function a Gaussian's standard deviation of 1.2 meV, which is four spacings of the lower half of the modes. The modes have Bose–Einstein statistics, and the structure is frozen at every temperature. Anharmonicity, the long free paths of sound waves, any electrons' heat and a film's interfaces are left out.", "known_error": "It usually reads low, and it failed its check on films. For about 55 bulk oxide glasses at room temperature, it gave a median 0.8 of the measured value, and 0.65 to 1.1 for eight in ten. About a quarter of those were measured as diffusivities, which we multiplied by our own heat capacities. For 19 oxide and nitride films the median was 0.8 too, but that range was 0.5 to 1.6, and it predicted the changes between one laboratory's films no better than assuming none. In–Zn and In–Ga–Zn oxides read 0.45 to 0.75, and no oxide of Hf or Zr could be checked. Other temperatures are nearly unchecked, and the cold values can be much lower still, as Si₃N₄'s was at 100 K.", "at_300_k_w_per_m_k": 0.753, "along_x_y_and_z_at_300_k_w_per_m_k": [0.784, 0.747, 0.728], "by_temperature_w_per_m_k": {"100 K": 0.371, "150 K": 0.513, "200 K": 0.618, "250 K": 0.695, "300 K": 0.753, "400 K": 0.829, "500 K": 0.874, "600 K": 0.902}}, "dielectric_response": {"method": "Perturbation theory in r²SCAN+rVV10 by our DFT code, on a shifted 2×2×2 mesh, with the ions' part from the harmonic modes at Γ. One soft mode can dominate that part in a cell.", "known_error": "These weren't themselves checked against measurements. In 356 oxide cells both constants were a median 2% above those of a method in VASP, whose static constant erred by about 25% against measured oxides. That one was 1.6 to 1.8 times too high for five of nine films with much La or Zr, and only 0.4 to 0.6 of the four highest measured constants, those of Nb₂O₅, SrTa₂O₆, LaLuO₃ and a bismuth borate.", "electronic_dielectric_constant": 4.48, "static_dielectric_constant": 21.1, "mean_born_charges_e": {"O": -2.48, "Si": 4.15, "Ta": 6.33, "Ti": 4.85}}, "run_times": ["r²SCAN+rVV10 relaxation, perturbation theory with a field and Allen–Feldman sums in our DFT code (101 atoms): 681 s on 16 vCPUs (AMD EPYC)."]}